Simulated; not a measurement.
{"formula": "Am3NbO7", "space_group": "P-1", "property": "magnetic ordering temperature, exchange couplings and magnons", "method": {"name": "r²SCAN fit to collinear orders' energies, with a classical Monte Carlo", "program": "The DFT code and UppASD 6.0.2", "known_error": "Our tests had too few crystals with such spins to give its error."}, "notes": ["These values belong to the calculated collinear order, which may well not be the real one, and another order would have others.", "The couplings are from the energies of collinear orders, with the relaxed crystal held. 23 runs were made, in cells of up to 44 atoms. The k-meshes have 36 to 72 points.", "The Curie–Weiss temperature is much rougher than an ordering temperature, and can have the wrong sign where couplings compete.", "With the same couplings, quantum spins S would have mean-field and Curie–Weiss temperatures (S + 1)/S times as large as these classical ones.", "An element's sites are numbered as they come in the structure.", "The remaining notes are on the crystal's structure and ground state.", "Nearly all the compounds of Am from which the hull is built are copies of like elements' compounds, so a missing competing phase is likelier than usual.", "A partly filled 5f shell has several states in r²SCAN, and a calculation can end in one that is up to 0.1 eV per atom above the lowest, with another gap and another ranking of the magnetic orders. In our tests against measurement, r²SCAN bound trivalent americium too weakly, by about 0.8 eV for each Am atom, and tetravalent by 0.4. So it can make americium divalent where it really isn't.", "The ground state's moments on americium are the spins alone, without the orbital moments that spin–orbit coupling brings. In trivalent americium, the usual kind, the orbital moment cancels the spin, so americium may really have no moment.", "r²SCAN puts the filled 5f levels of americium too high and the empty ones too low, so the real gap may be much wider than r²SCAN's, as it was by 1.5 to 2 eV in our tests of three dioxides.", "r²SCAN can choose the wrong magnetic order, or give one to a crystal that really has none."], "caution": "The crystal's structure or ground state is in some doubt; see the notes after the results.", "structure": {"cell": {"a": 6.533, "b": 6.515, "c": 7.75, "alpha": 72.76, "beta": 89.94, "gamma": 82.83}, "sites": [["Am", "2i", 0.2506, 0.4737, 0.3838], ["Am", "2i", 0.2569, 0.4721, 0.8804], ["Am", "2i", 0.4583, 0.9936, 0.2514], ["Nb", "1a", 0, 0, 0], ["Nb", "1b", 0, 0, 0.5], ["O", "2i", 0.0774, 0.6718, 0.5983], ["O", "2i", 0.0796, 0.6761, 0.0635], ["O", "2i", 0.0711, 0.9691, 0.2585], ["O", "2i", 0.2835, 0.0718, 0.5128], ["O", "2i", 0.2847, 0.0705, 0.952], ["O", "2i", 0.4407, 0.3516, 0.1628], ["O", "2i", 0.4544, 0.3666, 0.6586]], "relaxed_in": "r²SCAN", "starting_structure": "a guess, made by putting other elements into another crystal's structure, with its cell estimated from like compounds, by learned potentials and a fit to DFT's volumes"}, "values": {"curie_temperature_K": null}, "ground_state": {"method": "r²SCAN", "program": "dft", "energy_above_hull_meV_per_atom": 0, "magnetic_order": "ferromagnetic", "kind_of_order_is_decided_in_this_method": false}, "notes_on_the_results": {"notes": ["Because of the f moments of Am, none of the figures below is given as a value.", "They are fitted to E = −Σ J e·e over pairs of unit vectors, so a positive J favours parallel spins. There are 16 couplings, out to 4.0 Å, which take in those of longer bonds. Of the couplings, 1 is too small to tell from none, and taken as none. The fit misses the energies by 0.25 meV per spin, where those energies span 14 meV per spin. So large a misfit could hide weak couplings that matter, so the results are rough. The spins are Am1 6.0, Am2 6.0 and Am3 6.0 μB, by the orders' net moments. Spin–orbit coupling is left out, and the functional describes the f moments of Am badly, so what follows may be far from the truth.", "The chief couplings in meV, each with the first atom's number of such neighbours: Am2–Am3 +3.3 (1 at 3.66 Å), +2.6 (1 at 3.76 Å), +3.0 (1 at 4.02 Å); Am1–Am3 +8.4 (1 at 3.67 Å), +2.4 (1 at 3.67 Å), +1.3 (1 at 3.79 Å); Am1–Am1 +1.3 (1 at 3.76 Å); Am2–Am2 +1.0 (1 at 3.79 Å), −1.5 (1 at 3.86 Å); Am1–Am2 +1.4 (1 at 3.82 Å), +1.3 (1 at 3.82 Å), +1.6 (1 at 3.85 Å), +1.2 (1 at 3.90 Å); Am3–Am3 −4.3 (1 at 3.92 Å), −3.3 (1 at 3.92 Å).", "All of one atom's couplings add up to: Am1 +18.9, Am2 +13.9, Am3 +13.4 meV.", "Cooled in UppASD, the model ends in a spiral or canted state, 0.01 meV per spin below this order. That gain is 0.1% of the cooled state's energy. In that state the Am1–Am3 pairs at 3.79 Å that are parallel in this order have a mean cosine of +0.79, and the Am3–Am3 pairs at 3.92 Å that are parallel in this order have a mean cosine of +0.77. The gain is under twice what the fit misses its own energies by, so it doesn't show which state is really lower.", "In a classical Monte Carlo (UppASD) the cooled state orders at 30 K, against 61 K in mean field. That state isn't the collinear order that was calculated. The Curie–Weiss temperature is +60 K for these classical spins.", "The remaining notes are on the crystal's structure and ground state.", "The magnetic order is undecided, since the lowest states are too close to rank with confidence.", "The gap depends on the order: in r²SCAN and on the same k-points, another state, with opposed spins and no net moment, has a gap that is 0.06 eV wider."]}, "run_times": {"this_property": ["r²SCAN single point, 23 runs (spin-polarised): from 72 s (22 atoms, 72 k-points) to 4.5 min (44 atoms, 40 k-points) on 16 vCPUs, summing to 51 min.", "UppASD, classical Heisenberg Monte Carlo temperature scan with the model's ground state (6 spins and 25 couplings per cell, supercells of some thousands of spins): 47 s on 16 vCPUs (AMD EPYC).", "Together these used 14 vCPU-hours."]}}